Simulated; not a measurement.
{"title": "The residual resistivity of Ru (hcp) with Cl on sites of Ru, 3.1 for each 100 of all its sites", "composition, at.%": {"Ru": 96.9, "Cl": 3.1}, "the perfect crystal": "Ru (hcp), P6_3/mmc (194)", "series": ["The residual resistivity of Ru (hcp) with Cl on sites of Ru", "The residual resistivity of Ru (hcp) with defects, about 3 for each 100 of all the crystal's sites", "The residual resistivity of metals with Cl on sites of the host, about 3 for each 100 of all the crystal's sites"], "method": "The Kubo–Greenwood formula, summed by our own script on the levels and velocities of plane-wave PAW DFT in VASP 6.6.1, in r²SCAN, PBEsol and LDA, all on structures that PBEsol relaxed at 400 eV on 2×2×2 k-points. Each method has one self-consistent run on each cell, on 8 other inequivalent k-points, at 400 eV, with a Gaussian smearing of 0.1 eV and the PBE PAW datasets Cl and Ru. The runs have no spin, and no moments were tried. A periodic cell conducts perfectly by itself, so each one's conductivity, as a mean over directions, was summed with an added scattering rate η of 0.1 to 0.5 eV (a Lorentzian's half width), and fitted to 1/(ρ + aη) + cη. The result is the cells' mean ρ, and the extrapolation is our own. The atoms are at rest, so it leaves out phonons, as well as grain boundaries, surfaces, spin–orbit coupling and localisation beyond the cell.", "structures found by": "Three supercells of different shapes each had 192 Ru sites. In each, 6 random Ru atoms were replaced by Cl. Each cell was shaken and relaxed on the learned potential PET-MAD, and PBEsol then relaxed its atoms and its cell. The disorder is frozen in, and wasn't annealed. We didn't calculate whether the crystal would hold so much, or would hold it in this form, so a real film may instead have other defects, clusters or a second phase.", "our tests": "We compared about 680 of our results with about 3 defects for each 100 sites, in PBEsol, with the dilute limit by another method and program, which they needn't match exactly. In hosts with ample carriers, about 530 defects with no spin gave a median of 0.99 times that limit, with four fifths between 0.78 and 1.22 times, and all between 0.3 and 2.5. Another 70 weak scatterers, whose limit is under 5 µΩ·cm, gave 0.8 to 2.3 times, and 34 that were run with spin 0.2 to 1.9. In semimetals and other hosts with few carriers, 46 gave 0.1 to 3.3 times. That leaves out the cases that we call unresolved and ten whose guests lay in another place, and no larger amount was compared. The functionals share these errors, so their spread is no bound on them.", "lab check": "This method narrowly passed its lab check on crystals. r²SCAN (or PBEsol, for three with moments) was off by a factor of 1.32 on average, where our limit for passing is 1.35, against the measured residual resistivities of 21 crystals with 2 to 26% of vacancies or solutes. It gave 0.6 to 1.3 times the measured value, but 3.5 times for one nitride whose perfect crystal is unstable. It put in the right order all ten pairs that differ only in amount, and whose measured values differ by over 20%. None had interstitials or exchanged atoms, and none was of NiAl, TiN, Ru, Mo, Rh or Ir.", "results": {"r²SCAN": {"the residual resistivity, in µΩ·cm": 27.5, "the same from each cell alone, µΩ·cm": [25.5, 27.9, 29.1], "the same from η of 0.2 to 0.6 eV, µΩ·cm": 28.2, "the same for the perfect crystal, which should give zero, µΩ·cm": 0.3, "states at the Fermi level, per eV and atom": 0.79, "the perfect crystal's states there": 0.83}, "PBEsol": {"the residual resistivity, in µΩ·cm": 27.6, "the same from each cell alone, µΩ·cm": [25.8, 27.9, 29.0], "the same from η of 0.2 to 0.6 eV, µΩ·cm": 28.4, "the same for the perfect crystal, which should give zero, µΩ·cm": 0.3, "states at the Fermi level, per eV and atom": 0.82, "the perfect crystal's states there": 0.85}, "LDA": {"the residual resistivity, in µΩ·cm": 27.3, "the same from each cell alone, µΩ·cm": [25.4, 27.6, 28.7], "the same from η of 0.2 to 0.6 eV, µΩ·cm": 28.0, "the same for the perfect crystal, which should give zero, µΩ·cm": 0.3, "states at the Fermi level, per eV and atom": 0.82, "the perfect crystal's states there": 0.86}}, "the methods' range, as % of their mean": 1, "the resistivity over the number of defects for each 100 of all the sites, µΩ·cm": {"r²SCAN": 8.8, "PBEsol": 8.8, "LDA": 8.7}, "each element's rough share of the states at the Fermi level within the atoms' spheres, in r²SCAN, %": {"Ru": 99, "Cl": 1}, "the relaxed cells, in PBEsol": {"density, g/cm³": 12.3, "the perfect crystal's density, g/cm³": 12.7, "swelling over the perfect crystal with as many sites, % by volume (unsure by 0.5 points or more)": 0.8, "the largest principal strain of any cell against the perfect crystal, at equal volumes, % (unsure by up to 2 points)": 0.1, "rms move of the atoms from their sites, Å": 0.11, "shortest and typical distance from an atom of the first element to the nearest of the second, Å": {"Cl–Cl": [2.75, 3.55], "Cl–Ru": [2.28, 2.3], "Ru–Ru": [2.52, 2.6]}}, "the first cell": {"vectors, Å": [[5.39, -9.33, -8.505], [10.771, 0.004, 8.496], [-5.391, -9.325, 8.498]], "atoms, Å": [["Cl", 0.02, -7.8, 1.56], ["Cl", 6.76, -8.05, -0.67], ["Cl", 6.71, -9.93, -2.67], ["Cl", 5.37, -1.56, 2.68], ["Cl", 7.59, -2.82, 4.96], ["Cl", 1.34, -3.91, -1.54], ["Ru", 1.35, -14.77, 1.06], ["Ru", 2.7, -15.55, 3.16], ["Ru", 0.0, -12.45, 1.05], ["Ru", 1.35, -13.22, 3.18], ["Ru", 0.0, -12.44, 5.29], ["Ru", 1.33, -13.21, 7.42], ["Ru", -1.34, -10.11, 5.3], ["Ru", 0.0, -10.89, 7.43], ["Ru", -2.7, -7.77, 5.31], ["Ru", -1.36, -8.56, 7.43], ["Ru", 2.69, -17.09, 1.04], ["Ru", 4.0, -17.81, 3.18], ["Ru", 4.03, -14.77, 5.29], ["Ru", 5.39, -15.54, 7.42], ["Ru", 2.68, -12.43, 1.06], ["Ru", 4.04, -13.22, 3.17], ["Ru", 2.7, -12.44, 5.3], ["Ru", 4.05, -13.22, 7.42], ["Ru", 1.37, -10.16, 1.05], ["Ru", 2.7, -10.89, 3.19], ["Ru", 1.35, -10.12, 5.31], ["Ru", 2.71, -10.89, 7.43], ["Ru", 1.41, -10.07, 9.53], ["Ru", 2.79, -10.84, 11.65], ["Ru", 1.4, -8.59, 3.23], ["Ru", -0.01, -7.77, 5.31], ["Ru", 1.35, -8.54, 7.42], ["Ru", 0.0, -7.76, 9.56], ["Ru", 1.37, -8.48, 11.68], ["Ru", -1.34, -5.42, 5.31], ["Ru", 0.0, -6.22, 7.44], ["Ru", 4.04, -14.77, 1.04], ["Ru", 5.39, -15.53, 3.18], ["Ru", 2.69, -12.45, -3.2], ["Ru", 4.04, -13.21, -1.06], ["Ru", 6.74, -14.76, 5.31], ["Ru", 8.09, -15.54, 7.43], ["Ru", 5.39, -12.45, 1.07], ["Ru", 6.74, -13.22, 3.18], ["Ru", 5.39, -12.44, 5.3], ["Ru", 6.74, -13.21, 7.43], ["Ru", 5.39, -12.43, 9.54], ["Ru", 6.74, -13.22, 11.66], ["Ru", 3.98, -10.12, -3.21], ["Ru", 5.33, -10.93, -1.05], ["Ru", 4.04, -10.11, 1.06], ["Ru", 5.39, -10.89, 3.19], ["Ru", 4.05, -10.12, 5.31], ["Ru", 5.39, -10.89, 7.43], ["Ru", 4.06, -10.1, 9.53], ["Ru", 5.38, -10.88, 11.68], ["Ru", 2.69, -7.78, -3.22], ["Ru", 3.96, -8.58, -1.09], ["Ru", 2.74, -7.79, 1.07], ["Ru", 4.03, -8.57, 3.2], ["Ru", 2.69, -7.78, 5.32], ["Ru", 4.05, -8.55, 7.43], ["Ru", 2.7, -7.77, 9.55], ["Ru", 4.04, -8.54, 11.67], ["Ru", 8.09, -17.09, 5.32], ["Ru", 9.44, -17.88, 7.44], ["Ru", 1.38, -5.37, 1.04], ["Ru", 2.69, -6.21, 3.17], ["Ru", 1.34, -5.45, 5.32], ["Ru", 2.69, -6.22, 7.45], ["Ru", 6.74, -14.77, 1.05], ["Ru", 8.08, -15.56, 3.18], ["Ru", -0.02, -3.11, 1.11], ["Ru", 1.34, -3.88, 3.19], ["Ru", 5.36, -12.49, -3.19], ["Ru", 6.73, -13.22, -1.08], ["Ru", 9.42, -14.77, 9.54], ["Ru", -0.01, -15.54, 3.16], ["Ru", 8.08, -12.44, 5.3], ["Ru", 9.43, -13.21, 7.42], ["Ru", 8.09, -12.42, 9.54], ["Ru", -1.34, -13.22, 3.18], ["Ru", 6.74, -10.14, 1.09], ["Ru", 8.08, -10.89, 3.19], ["Ru", 6.73, -10.12, 5.3], ["Ru", 8.08, -10.89, 7.42], ["Ru", 6.74, -10.1, 9.55], ["Ru", 8.08, -10.88, 11.68], ["Ru", 6.74, -10.1, 13.82], ["Ru", -2.67, -10.83, 7.44], ["Ru", 5.36, -7.78, -3.25], ["Ru", 5.32, -7.77, 1.11], ["Ru", 6.74, -8.57, 3.18], ["Ru", 5.39, -7.77, 5.31], ["Ru", 6.72, -8.56, 7.42], ["Ru", 5.41, -7.78, 9.56], ["Ru", 6.73, -8.55, 11.68], ["Ru", 5.38, -7.77, 13.8], ["Ru", -4.04, -8.54, 7.43], ["Ru", 4.06, -5.47, -3.2], ["Ru", 5.35, -6.19, -1.08], ["Ru", 4.02, -5.43, 1.05], ["Ru", 5.38, -6.22, 3.2], ["Ru", 4.02, -5.44, 5.33], ["Ru", 5.37, -6.23, 7.44], ["Ru", 4.04, -5.44, 9.57], ["Ru", 5.39, -6.21, 11.69], ["Ru", 9.43, -14.76, 5.3], ["Ru", 10.77, -15.54, 7.42], ["Ru", -2.66, -12.41, 5.27], ["Ru", 4.1, -3.9, -1.07], ["Ru", 2.69, -3.11, 1.12], ["Ru", 4.01, -3.94, 3.2], ["Ru", 2.72, -3.17, 5.3], ["Ru", 4.02, -3.89, 7.47], ["Ru", 8.08, -12.44, 1.06], ["Ru", 9.43, -13.21, 3.18], ["Ru", 1.34, -0.78, 1.07], ["Ru", 2.61, -1.55, 3.22], ["Ru", 8.14, -10.93, -1.05], ["Ru", 0.0, -17.1, 1.05], ["Ru", 6.75, -8.55, -5.37], ["Ru", 10.77, -12.44, 5.31], ["Ru", 1.34, -13.23, -1.07], ["Ru", 9.43, -10.12, 1.06], ["Ru", 10.77, -10.88, 3.18], ["Ru", 9.42, -10.12, 5.3], ["Ru", 10.76, -10.87, 7.42], ["Ru", 9.4, -10.16, 9.53], ["Ru", 0.0, -10.89, 3.17], ["Ru", 8.11, -7.76, -3.23], ["Ru", 9.51, -8.58, -1.09], ["Ru", 8.15, -7.76, 1.11], ["Ru", 9.44, -8.57, 3.19], ["Ru", 8.09, -7.79, 5.3], ["Ru", 9.43, -8.54, 7.4], ["Ru", 8.01, -7.77, 9.54], ["Ru", -1.41, -8.58, 3.21], ["Ru", 1.35, -14.79, 5.29], ["Ru", 8.14, -6.17, -1.07], ["Ru", 6.75, -5.45, 1.06], ["Ru", 8.09, -6.21, 3.22], ["Ru", 6.72, -5.53, 5.33], ["Ru", 8.09, -6.22, 7.44], ["Ru", 6.72, -5.44, 9.56], ["Ru", 8.08, -6.21, 11.67], ["Ru", 12.12, -14.77, 5.31], ["Ru", 2.7, -15.54, -1.08], ["Ru", 5.4, -3.17, 1.03], ["Ru", 6.76, -4.0, 3.16], ["Ru", 5.31, -3.15, 5.39], ["Ru", 6.75, -3.92, 7.49], ["Ru", 10.77, -12.44, 1.07], ["Ru", 12.11, -13.22, 3.19], ["Ru", -1.41, -10.06, 9.54], ["Ru", 9.51, -10.1, -3.21], ["Ru", 10.79, -10.9, -1.07], ["Ru", 12.13, -10.12, 5.3], ["Ru", 2.69, -10.9, -1.07], ["Ru", 10.78, -7.78, 1.07], ["Ru", 12.12, -8.55, 3.17], ["Ru", 10.76, -7.78, 5.32], ["Ru", 1.37, -8.56, -1.12], ["Ru", 9.44, -5.44, 1.05], ["Ru", 10.78, -6.23, 3.17], ["Ru", 9.45, -5.47, 5.34], ["Ru", 10.74, -6.29, 7.46], ["Ru", 9.39, -5.37, 9.53], ["Ru", 0.0, -6.15, 3.2], ["Ru", 2.71, -12.44, 9.55], ["Ru", 9.47, -3.9, 3.14], ["Ru", 9.33, -3.87, 7.42], ["Ru", 8.08, -3.11, 9.55], ["Ru", -1.37, -3.88, 3.19], ["Ru", 6.71, -0.68, 5.37], ["Ru", 8.11, -1.54, 7.49], ["Ru", 12.12, -10.1, 1.06], ["Ru", 13.45, -10.89, 3.17], ["Ru", 5.4, -17.1, 5.3], ["Ru", 12.11, -8.53, -1.06], ["Ru", 13.48, -7.77, 1.05], ["Ru", 4.05, -8.57, -5.33], ["Ru", 6.74, -14.77, 9.54], ["Ru", 13.47, -6.22, 3.17], ["Ru", 12.12, -5.51, 5.27], ["Ru", 2.73, -6.29, -1.06], ["Ru", 10.74, -3.08, 5.28], ["Ru", 4.1, -10.05, 13.81], ["Ru", 10.74, -1.5, 7.44], ["Ru", 14.81, -10.09, 1.06], ["Ru", 5.4, -10.88, -5.36]]}, "run_times": ["relaxations with the learned potential PET-MAD, and not DFT, 4 runs (192 atoms): 36 to 108 s each on 4 vCPUs (AMD EPYC).", "PBEsol relaxation, in VASP, 4 runs (192 atoms): 1,174 to 5,225 s each on 32 vCPUs (AMD EPYC).", "r²SCAN single point with optical matrix elements, in VASP, 6 runs (192 atoms): 1,785 to 5,419 s each on 32 vCPUs (AMD EPYC, Intel Xeon).", "PBEsol single point with optical matrix elements, in VASP, 6 runs (192 atoms): 1,512 to 3,124 s each on 32 vCPUs (AMD EPYC).", "LDA single point with optical matrix elements, in VASP, 6 runs (192 atoms): 1,938 to 3,692 s each on 32 vCPUs (AMD EPYC)."]}